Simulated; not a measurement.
{"formula": "LuCuAl", "space_group": "P-62m", "property": "plasma frequency and Fermi velocity", "method": {"name": "r²SCAN", "program": "The DFT code and BoltzTraP2 26.3.1", "known_error": "In our tests on 28 metals, its plasma frequencies missed the measured ones by 13% in the median and were mostly too high, most of all in the magnets Fe and FeSn, at 1.7 and 2.6 times the measured."}, "notes": ["BoltzTraP2 interpolated the bands from 680 irreducible k-points. The sums over the Fermi surface are at 300 K, without spin–orbit coupling. The plasma frequency is Drude's, unscreened. All electrons are taken to have one mean free path λ, which isn't calculated. Correlations that make electrons heavier are left out."], "values": {"plasma_frequency_eV": 4.4, "rms_fermi_velocity_1e5_m_per_s": 4.93, "resistivity_times_mean_free_path_1e-16_ohm_m2": 13.2, "lowest_plasma_frequency_eV": 4.05, "highest_plasma_frequency_eV": 5.03, "resistivity_times_mean_free_path_along_best_axis_1e-16_ohm_m2": 10.3, "resistivity_times_mean_free_path_along_worst_axis_1e-16_ohm_m2": 15.4}, "structure": {"cell": {"a": 6.876, "c": 3.927}, "sites": [["Lu", "3f", 0.4149, 0, 0], ["Cu", "1a", 0, 0, 0], ["Cu", "2d", "1/3", "2/3", 0.5], ["Al", "3g", 0.762, 0, 0.5]], "relaxed_in": "r²SCAN", "starting_structure": "a calculated one from the Open Quantum Materials Database"}, "ground_state": {"method": "r²SCAN", "program": "dft", "energy_above_hull_meV_per_atom": 0, "magnetic_order": "none"}, "notes_on_the_results": {"notes": ["The plasma frequency is 4.05 eV in the ab plane and 5.03 along c, with a root mean square of 4.40. On their own k-mesh, these sums have 0.54 states per eV and atom at the Fermi level.", "The resistivity times λ is 15.4 × 10⁻¹⁶ Ω m² in the ab plane and 10.3 along c, with a harmonic mean of 13.2."]}, "run_times": {"this_property": ["r²SCAN single point with band energies, 2 runs (9 atoms, 360 k-points): 25 s (bands at 56 k-points) and 37 s (bands at 126 k-points) on 4 vCPUs (AMD EPYC).", "r²SCAN single point with band energies, 5 runs (9 atoms, 360 k-points): from 18 s (bands at 288 k-points) to 27 s (bands at 680 k-points) on 16 vCPUs (AMD EPYC), summing to 1.8 min.", "BoltzTraP2, band interpolation and Boltzmann transport, 4 runs (9 atoms): from 6 s (6 bands, 56 irreducible k-points) to 16 s (7 bands, 680 irreducible k-points) on 4 vCPUs (AMD EPYC), summing to 39 s.", "Together these used 35 vCPU-minutes."]}}